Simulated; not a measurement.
{"formula": "Mn3Al2B2", "space_group": "Cmmm", "property": "relaxed structure and formation energy", "method": {"name": "r²SCAN", "program": "dft", "known_error": "On magnetic metals in our tests, it missed measured formation enthalpies by 0.08 eV per atom and volumes by 2% on average. Its competing phases and elements may have used one too. Put on one zero, their energies agreed within 0.13 meV per atom in nine of ten, but about one magnetic run in fifty ended in another state."}, "notes": ["A learned potential took the relaxation's first steps, and DFT finished it. No distortion of lower symmetry was looked for, except any that an order of spins or orbitals brings, so the crystal may be unstable against one.", "The hull is built from a list of measured and predicted phases of these elements, in the same method. Most of those were relaxed by a learned potential and then loosely by DFT, which in a few left the potential's cell as it was.", "In our tests the cohesive energies of 22 transition metals missed by 0.4 eV per atom on average, and a compound carries its elements' errors in proportion.", "The states at the Fermi level are averaged over about 0.1 eV.", "A label such as Mn1 counts that element's sites, in the structure's order.", "Our list of phases has no other structure of this formula, so none was compared.", "r²SCAN can give a metal moments that are too large, or that the real one lacks, and can choose the wrong order."], "values": {"formation_energy_eV_per_atom": -0.348, "energy_above_hull_meV_per_atom": 33, "cohesive_energy_eV_per_atom": 4.53, "band_gap_eV": 0.0, "states_at_fermi_level_per_eV_per_atom": 0.38, "unenhanced_sommerfeld_coefficient_mJ_per_K2_per_mol_of_atoms": 0.89, "density_g_per_cm3": 5.22, "volume_Å3_per_atom": 10.92, "magnetic_order": "antiferromagnetic", "kind_of_order_is_decided_in_this_method": true, "net_moment_μB_per_formula_unit": 0.0, "dimensions_of_bonding": 3, "is_polar": false, "nearest_neighbours_Å": {"B–B": 1.75, "Mn–B": 2.24, "Al–B": 2.3, "Mn–Al": 2.59}, "neighbours": {"Mn1": "8 Al at 2.59 Å and 6 Mn (2 at 2.96, 2 at 3.05 and 2 at 3.06 Å)", "Mn2": "6 B at 2.24 Å, 4 Al at 2.65 Å and 7 Mn at 2.78 to 3.06 Å", "Al": "1 B at 2.30 Å, 8 Mn (4 at 2.59 and 4 at 2.65 Å) and 3 Al (1 at 2.95 and 2 at 2.96 Å)", "B": "2 B at 1.75 Å (116° apart), 6 Mn at 2.24 Å and 1 Al at 2.30 Å"}, "lowest_mixture_of_other_formulas": [{"formula": "Mn3Al5", "space_group": "I4/mmm", "share_of_atoms": 0.381, "formation_energy_eV_per_atom": -0.283, "structure_is_from": "Alexandria"}, {"formula": "MnB", "space_group": "Pnma", "share_of_atoms": 0.381, "formation_energy_eV_per_atom": -0.468, "structure_is_from": "the Materials Project"}, {"formula": "Mn2AlB2", "space_group": "Cmmm", "share_of_atoms": 0.238, "formation_energy_eV_per_atom": -0.398, "structure_is_from": "the Materials Project"}], "energy_above_that_mixture_meV_per_atom": 33}, "structure": {"cell": {"a": 2.958, "b": 16.935, "c": 3.052}, "sites": [["Mn", "2a", 0, 0, 0], ["Mn", "4i", 0, 0.1805, 0], ["Al", "4j", 0, 0.413, 0.5], ["B", "4j", 0, 0.2774, 0.5]], "relaxed_in": "r²SCAN", "before_relaxation": {"source": "a calculated one from the Alexandria database", "space_group": "Cmmm", "cell": {"a": 2.877, "b": 17.345, "c": 2.839}, "sites": [["Mn", "2a", 0, 0, 0], ["Mn", "4i", 0, 0.1834, 0], ["Al", "4j", 0, 0.411, 0.5], ["B", "4j", 0, 0.2785, 0.5]]}}, "notes_on_the_results": {"notes": ["The formation energy is relative to antiferromagnetic δ-Mn (lower in r²SCAN than its usual form), fcc Al and α-rhombohedral B."]}, "run_times": {"relaxation_and_ground_state": ["The learned potential PET-OMat, first guess at the structure, which DFT may not use (7 atoms): 9 s on 4 vCPUs (Intel Xeon).", "r²SCAN single point, 27 runs: from 4 s (7 atoms, 560 k-points, light settings) to 19 s (7 atoms, 1,248 k-points, spin-polarised) on 4 vCPUs, summing to 4.3 min.", "r²SCAN single point, 24 runs (spin-polarised): from 4 s (14 atoms, 240 k-points, light settings) to 62 s (28 atoms, 392 k-points) on 16 vCPUs (AMD EPYC), summing to 4.9 min.", "r²SCAN relaxation (7 atoms, 640 k-points, spin-polarised, 7 steps): 25 s on 4 vCPUs (Intel Xeon 6975P-C).", "r²SCAN relaxation, 17 runs (spin-polarised): from 8 s (14 atoms, 320 k-points, 2 steps) to 2.7 min (28 atoms, 154 k-points, 8 steps) on 16 vCPUs (AMD EPYC), summing to 7.8 min.", "r²SCAN single point, 2 runs (14 atoms, spin-polarised, light settings): 17 s (320 k-points) and 2.3 min (242 k-points) on 16 vCPUs (AMD EPYC).", "r²SCAN single point with band energies (14 atoms, 640 k-points, bands at 264 k-points, spin-polarised): 17 s on 16 vCPUs (AMD EPYC).", "Together these used 4.5 vCPU-hours."]}}